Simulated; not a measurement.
{"property": "core-level binding energies and their shifts (XPS)", "surface": "Si(100)-(2×1), with one H on each dimer atom", "species": "HCOOH (formic acid), after a reaction on the surface. It has become CH3O2 (with H from the slab, bonded to the surface's Si). Within the slab 1 Si–H bond opened.", "structure_from": "r²SCAN+rVV10 in our DFT code relaxed it, after a search with a learned potential. That search was for the whole adsorbate and met this product on the way, so other products may lie lower, and the barrier to it wasn't calculated. In that functional it lies at -1.14 eV from the clean slab and the free adsorbate.", "series": ["Core levels of the products of the adsorption of the carboxylic acids, RCOOH, on Si(100)-(2×1), with one H on each dimer atom, changing the group R", "Core levels of the products of the adsorption of HCOOH on H-ended (100) faces, changing the semiconductor", "Core levels of the products of the adsorption of HCOOH on H-ended Si, changing the face", "Core levels of the products of the adsorption of HCOOH on the metals, nitrides and oxides that meet in selective deposition, changing the surface", "Core levels of the products of the adsorption of HCOOH on Si(100), changing how the surface is ended"], "slab": "The slab was cut from the bulk crystal, with 7 atomic layers and an H-capped back. The lowest 2 layers and their H are held. Here its cell has 56 Si, 26 H, 2 O and C in all, on 1.18 nm², which makes 0.85 of the added species per nm². This is the flat monohydride, whereas a wafer that was last cleaned in HF is rougher and richer in H.", "definition": "A binding energy is the energy that takes one electron out of that atom's core shell, with the other electrons relaxed and the nuclei held, as in the main line of an X-ray photoelectron spectrum (XPS). It counts from the clean face's vacuum level, with the substrate's own lines held where they are on the clean face, as spectra are aligned in practice. A measured spectrum counts from the sample's Fermi level, and so lies several eV lower, so it's the distances between the lines here, the substrate's included, that compare with one. A shift is this line less the other, so that a positive one is a higher binding energy. Its initial-state part is the change in the depth of the shell's Kohn–Sham level without a hole, and its final-state part is the rest, which is negative where the hole is better screened. Satellites, multiplets and vibrations are left out.", "method": "Plane-wave PAW DFT in VASP 6.6.1, in r²SCAN, HSE06 and PBEsol, all on that one structure, with a cutoff of 450 eV, real-space projectors, Gaussian smearing of 0.05 eV, a shifted 2×2 mesh, and the Coulomb kernel cut off across the vacuum. The PAW files are Si_GW, H, O and C. Each energy is the difference of two self-consistent total energies, with and without the hole (ΔSCF). The hole is spherical and has no spin, and the rest of the core is frozen. The runs have no spin. The electron leaves the slab. Our own classical correction turns the thin slab, with a hole in every cell, into a thick solid with one hole. It treats the hole as a charge in a layered dielectric (after Komsa and Pasquarello, Phys. Rev. Lett. 110, 095505, 2013), whose permittivity is the slab's own answer to a field in r²SCAN. With a hole the bands' fillings are held, with few or no empty bands, so VASP's warnings of too few bands and of their order are expected. The energy is minimised until a step gains under 3 meV, or for at most 16 steps (twice, if those still gain over 30), in PBEsol from the ground state's orbitals, and then in each other functional from the last one's. That aims at the state which grows out of the ground state, though where the hole pulls an empty level down, electrons can drift into it. HSE06 took one point of that mesh, plus r²SCAN's change from there to the whole mesh. Charges are Bader's, from critic2, and count the hole's own. They're only a rough guide to a shift, since a hole makes its atom's basin swell, and the border between two atoms of one element moves easily. So a species' gain of Bader electrons overstates what the hole draws from the slab, most of all where its atom is bonded to the surface. A bond here is a distance within about 0.4 Å of the sum of two covalent radii.", "scale": "The calculation gives only differences, so each functional is made to match one measured line of each element, which no shift depends on: O 1s at 539.9 eV in H2O gas (as given by Ozaki et al., 2016); C 1s at 290.84 eV in CH4 gas (as given by Wang and Chong, 2025); Si 2p3/2 at 107.1 eV in SiH4 gas (our estimate from the 107.3 eV that Ozaki et al., 2016 give for Si 2p, which we take for the doublet's centre).", "known_errors": "Our lab check was on bare and ended faces of Si, Ge, diamond and SiC, small organic molecules on Si and Ge, and bare III–V faces. r²SCAN missed 31 measured shifts between two lines of one element in one sample by 0.12 eV on average, or 25% of their mean size (HSE06 by 0.12 eV and PBEsol by 0.14 eV), and by 0.6 at most, and had the right sign in 24 of the 25 of 0.2 eV or more. It missed 6 distances between lines of unlike elements by 0.17 eV on average, or 0.06% (HSE06 by 0.16 eV and PBEsol by 0.24 eV), and by 0.3 at most. In a change of those from one species or surface to another it missed by 0.23 eV, or 25% of the changes' mean size. That met our own marks. On the molecules by which we chose the PAW files, r²SCAN's shifts differed on average from those of all-electron PySCF, whose whole core relaxes, by 0.03 eV for O (2%; 8 molecules; 0.05 eV in the final-state part alone), 0.05 eV for C (1%; 10 molecules; 0.03 eV in the final-state part alone) and 0.18 eV for Si (7%; 6 molecules; 0.11 eV in the final-state part alone). In tests on a few insulators and semiconductors, a line moved by 0.03 eV on average and 0.16 at most with the holes twice as far apart, at the same coverage (21 holes, in PBEsol); by 0.03 eV on average and 0.10 at most with a thicker slab (9 holes, in PBEsol); by 0.01 eV on average and 0.08 at most with a finer k-mesh (15 holes, in PBEsol); by 0.03 eV on average and 0.13 at most with a cutoff of 600 eV and exact projectors (9 holes, in r²SCAN). No shift of a surface species from a free molecule was checked against measurements, and such a one also has the error of the face's vacuum level. The lines are for this coverage, and include the field of the species in the other cells. In three PBEsol tests outside metals, a quarter of the coverage moved a line by 0.14 to 0.37 eV, or 14 to 27% of the species' change to the vacuum level. A line also depends on its structure: bonds 0.02 Å shorter moved one molecule's Hf 4f by 0.22 eV.", "substrate": {"about": "Its own lines are of a hole on one atom near the clean slab's middle, which is only 4 Å under its outermost atoms, moved by their initial-state shifts to the mean of that element's atoms there.", "binding_energy_eV": {"Si 2p3/2": {"r²SCAN": 103.85, "HSE06": 103.91, "PBEsol": 103.99}}, "standard_deviation_of_those_atoms'_levels_in_r²SCAN_eV": {"Si": 0.17}, "electronic_permittivity_in_the_slab's_middle_in_r²SCAN": 11.2, "change_of_the_vacuum_level_from_the_clean_face's_in_r²SCAN_eV": -0.21}, "lines": [{"line": "O 1s", "atom": "O1", "which_is": "O in CH3O2, bonded to C, and to Si of the surface", "atoms_like_it_with_itself": 1, "bond_lengths_ang": {"C": [1.41], "surface Si": [1.67]}, "height_over_the_clean_face's_outermost_heavy_atom_ang": 1.5, "binding_energy_eV": {"r²SCAN": 536.49, "HSE06": 536.43, "PBEsol": 536.53}, "shifts": [{"from": "free HCOOH's O bonded to C", "eV": {"HSE06": -2.44, "PBEsol": -2.44}, "initial-state_part_in_r²SCAN_eV": 0.3, "final-state_part_in_r²SCAN_eV": -2.69}], "in_r²SCAN": {"bader_charge_without_and_with_the_hole_e": [-1.4, -0.81], "species'_gain_of_bader_electrons_with_the_hole": 0.22, "correction_for_the_hole's_images_already_included_eV": 2.62}}, {"line": "C 1s", "atom": "C2", "which_is": "C in CH3O2, bonded to 2 H and 2 O", "atoms_like_it_with_itself": 1, "bond_lengths_ang": {"H": [1.09, 1.09], "O": [1.4, 1.41]}, "height_over_the_clean_face's_outermost_heavy_atom_ang": 2.3, "binding_energy_eV": {"r²SCAN": 292.6, "HSE06": 292.64, "PBEsol": 292.45}, "shifts": [{"from": "free HCOOH's C bonded to H and 2 O", "eV": {"r²SCAN": -3.13, "HSE06": -3.28, "PBEsol": -3.14}, "initial-state_part_in_r²SCAN_eV": -0.71, "final-state_part_in_r²SCAN_eV": -2.42}], "in_r²SCAN": {"bader_charge_without_and_with_the_hole_e": [1.08, -0.06], "species'_gain_of_bader_electrons_with_the_hole": 0.19, "correction_for_the_hole's_images_already_included_eV": 2.79}}, {"line": "O 1s", "atom": "O3", "which_is": "O in CH3O2, bonded to H and C", "atoms_like_it_with_itself": 1, "bond_lengths_ang": {"H": [0.97], "C": [1.4]}, "height_over_the_clean_face's_outermost_heavy_atom_ang": 1.6, "binding_energy_eV": {"r²SCAN": 537.62, "HSE06": 537.59, "PBEsol": 537.58}, "shifts": [{"from": "free HCOOH's O bonded to H and C", "eV": {"r²SCAN": -3.13, "HSE06": -3.16, "PBEsol": -3.19}, "initial-state_part_in_r²SCAN_eV": -1.02, "final-state_part_in_r²SCAN_eV": -2.11}], "in_r²SCAN": {"bader_charge_without_and_with_the_hole_e": [-1.22, -0.76], "species'_gain_of_bader_electrons_with_the_hole": 0.16, "correction_for_the_hole's_images_already_included_eV": 2.71}}, {"line": "Si 2p3/2", "atom": "Si4", "which_is": "surface Si bonded to 3 Si, and to O of the species", "atoms_like_it_with_itself": 1, "bond_lengths_ang": {"Si": [2.35, 2.36, 2.43], "species O": [1.67]}, "height_over_the_clean_face's_outermost_heavy_atom_ang": 0.0, "binding_energy_eV": {"r²SCAN": 104.73, "HSE06": 104.8, "PBEsol": 104.78}, "shifts": [{"from": "the substrate's own line", "eV": {"r²SCAN": 0.88, "HSE06": 0.89, "PBEsol": 0.79}, "initial-state_part_in_r²SCAN_eV": 0.53, "final-state_part_in_r²SCAN_eV": 0.35}], "in_r²SCAN": {"bader_charge_without_and_with_the_hole_e": [0.87, -0.27], "correction_for_the_hole's_images_already_included_eV": 2.35}}], "agreement_of_the_functionals": {"shifts_whose_sign_they_agree_on": 4, "shifts_whose_sign_they_disagree_on": 0, "their_mean_span": "0.09 eV, or 4% of the shifts' mean size"}, "clean_face's_top_atoms'_binding_energies_in_r²SCAN_eV": ["Si bonded to H and 3 Si, 0.0 Å deep: 104.12", "Si bonded to 4 Si, 1.2 Å deep: 103.87"], "structure": {"about": "In Å, with z along the outward normal. The atoms with lines are numbered, and the rest of the species and the slab's nearest atoms follow.", "cell_ang": [[10.872, 0.0, 0.0], [0.0, 10.872, 0.0], [0.0, 0.0, 23.0]], "atoms": ["O1 0.00 0.00 0.00", "C2 -1.11 -0.44 0.75", "O3 -2.33 -0.13 0.13", "Si4 0.39 -0.57 -1.52", "H -1.11 -1.53 0.85", "H -2.44 0.83 0.15", "H -1.03 0.03 1.73", "H -2.96 2.76 -0.13", "Si 1.33 1.19 -2.75", "Si -1.40 -1.53 -2.72", "H -2.73 -2.99 -0.12", "Si 2.08 -2.30 -1.50", "Si -3.34 3.13 -1.54", "Si -2.33 -3.33 -1.52", "H 2.46 -2.67 -0.10", "H -5.68 0.04 -0.11", "Si -4.27 1.33 -2.73", "Si -0.12 -2.81 -4.21", "Si 2.61 -0.11 -4.23"]}, "run_times": ["the ground state of a slab in VASP, in PBEsol and then r²SCAN, with its answer to a field (85 atoms): 387 s on 16 vCPUs (AMD EPYC).", "the ground state of a slab in VASP, in PBEsol and then r²SCAN and then HSE06 (85 atoms): 497 s on 16 vCPUs (AMD EPYC).", "a core hole of a slab in VASP, in PBEsol and then r²SCAN, 4 runs (85 atoms): 172 to 393 s each on 16 vCPUs (AMD EPYC, Intel Xeon).", "a core hole of a slab in VASP, in PBEsol and then r²SCAN and then HSE06, 4 runs (85 atoms): 360 to 1,741 s each on 16 vCPUs (AMD EPYC, Intel Xeon)."]}